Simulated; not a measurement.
{"reaction": "[ZnH(NH2)]2 → 2 ZnH(NH2)", "what": "Splitting the dimer of amidohydridozinc, in the gas", "ligands": {"NH2": "amido"}, "about": "Each species is calculated as one uncharged molecule in vacuum, in its lowest form found, whatever its form in a real solid, liquid or vapour. Molecules are chosen to fill series, and some have never been made.", "series": ["Splitting the dimer of Zn(NH2)Z, in the gas", "Splitting the dimer of ZnHZ, in the gas"], "method": {"program": "The DFT code, in Gaussian basis sets, with all electrons and scalar relativity (X2C).", "structures": "Shapes, conformers and spins were searched with the learned potential OrbMol-v2. The lowest few of each spin were then relaxed in PBE0-D3(BJ), which also gave the harmonic vibrations. That used x2c-TZVPPall on C and H, and the energies' basis on other atoms.", "energies": "Single points on those structures, each with a search for lower electronic states, in x2c-TZVPPall (quadruple zeta from K on) with added diffuse functions, and with no counterpoise correction. Open shells are unrestricted, and so is a singlet where that lowers it. Each species has the spin that is lowest in ωB97M-V, which is the main method. ωB97M(2) is a double hybrid.", "CCSD(T)": "On restricted Hartree–Fock orbitals, in x2c-TZVPPall, plus MP2's change on going to x2c-QZVPPall with added diffuse functions. Hf to Hg instead have cc-pwCVTZ-PP and cc-pwCVQZ-PP, with core potentials. The valence is correlated, with any shells just under it, and the rest is frozen. It isn't extrapolated to a complete basis.", "thermal_terms": "An ideal gas at 1 bar, of rigid rotors with PBE0-D3(BJ)'s unscaled harmonic vibrations. The entropy of modes under about 100 cm⁻¹ is damped by Grimme's formula. Only one conformer counts, so entropies and free energies of floppy molecules are rough. All the methods share these terms, and the spin–orbit shift.", "charges_and_bond_orders": "Intrinsic charges and spin populations come from the DFT code's own form of intrinsic atomic orbitals, and bond orders are Wiberg–Mayer indices in similar orbitals.", "spin_orbit_coupling": "Only degenerate radicals' first-order lowering is counted, from their PBE0 orbitals, or for a free atom from the DFT code's built-in PBE atom."}, "check_against_measurements": "This reaction counts as unchecked, as the check had too few cases like it. On 20 measured enthalpies of splitting dimers (halides of Li, Na, K, Al, Ga, In, Sn and Fe, and Al2Me6), ωB97M-V is off by a mean of 5 kJ/mol (3.1%), and passes the marks that were set beforehand.", "check_of_the_search": "Of 139 random reactions that were searched again, with 2.5 times the effort and other random starts, 0 of 263 species and 2 of 32 saddles came out over 4 kJ/mol lower. The largest fall in a barrier was 41 kJ/mol (13%). The reaction enthalpies moved by a mean of 0.1 kJ/mol (0.04%). That leaves out 1 whose repeat hadn't ended.", "products_less_reactants": {"enthalpy_at_298_K_kJ_per_mol": {"ωB97M-V": 131.7, "PBE0-D3(BJ)": 134.1, "r²SCAN-D4": 134.9, "ωB97M(2)": 135.7, "CCSD(T)": 146.0}, "agreement": "The 5 values agree on its sign. They span 14 kJ/mol, or 11% of ωB97M-V's.", "its_parts_kJ_per_mol": {"ωB97M-V electronic energy": 137.5, "spin–orbit shift": 0.0, "PBE0-D3(BJ) zero-point energy": -8.9, "heating to 298 K": 3.1}, "PBE0-D3(BJ)_entropy_at_298_K_J_per_mol_K": 171, "ωB97M-V_Gibbs_energy_at_1_bar_kJ_per_mol": {"298 K": 81, "500 K": 46, "700 K": 11}, "D3(BJ)_dispersion's_part_of_PBE0's_value_kJ_per_mol": 9.8}, "ceilings_on_the_rate": {"method": "A rough ceiling, as no path was searched: the equilibrium constant, times the rate at which the two products would rejoin if every collision of hard spheres 5 Å across did so, and at most kT/h. A barrier to rejoining, a change of spin or the need to line up makes the real rate lower, perhaps by powers of ten. It's the forward rate alone, in the high-pressure limit, so a small molecule at a reactor's pressure can be far slower, and a surface far faster. The rates aren't checked against measurements, and an error of 10 kJ/mol changes one 8-fold at 300 °C. The methods share their entropies, whose error can be tenfold too, and isn't in the spread.", "200 °C": {"log10_of_the_rate_per_s": {"ωB97M-V": 3.9, "PBE0-D3(BJ)": 3.7, "r²SCAN-D4": 3.6, "ωB97M(2)": 3.5, "CCSD(T)": 2.3}, "spread_across_methods_in_powers_of_ten": 1.6, "in_ωB97M-V": {"set_by": "the products' parting", "ΔH_kJ_per_mol": 130, "log10_of_the_prefactor_of_exp(−ΔH/RT)_per_s": 18.3}}, "300 °C": {"log10_of_the_rate_per_s": {"ωB97M-V": 6.4, "PBE0-D3(BJ)": 6.2, "r²SCAN-D4": 6.1, "ωB97M(2)": 6.1, "CCSD(T)": 5.1}, "spread_across_methods_in_powers_of_ten": 1.3, "in_ωB97M-V": {"set_by": "the products' parting", "ΔH_kJ_per_mol": 129, "log10_of_the_prefactor_of_exp(−ΔH/RT)_per_s": 18.2}}, "400 °C": {"log10_of_the_rate_per_s": {"ωB97M-V": 8.2, "PBE0-D3(BJ)": 8.0, "r²SCAN-D4": 7.9, "ωB97M(2)": 7.8, "CCSD(T)": 7.0}, "spread_across_methods_in_powers_of_ten": 1.1, "in_ωB97M-V": {"set_by": "the products' parting", "ΔH_kJ_per_mol": 127, "log10_of_the_prefactor_of_exp(−ΔH/RT)_per_s": 18.0}}}, "species": [{"species": "[ZnH(NH2)]2", "name": "amidohydridozinc dimer", "formula": "H6N2Zn2", "spin": "singlet", "starts_relaxed": {"by the learned potential": 64, "by DFT, until clearly higher": 1}, "in_PBE0-D3(BJ)": {"bonds_to_the_centre": [{"ligand": "H", "count": 2, "distances_Å": {"Zn–H": 1.536}, "bond_order": 0.61, "relaxed_force_constant_N_per_m": 209, "ligand's_intrinsic_charge_e": -0.51}, {"ligand": "NH2", "count": 2, "binds": "bridging", "distances_Å": {"Zn–N": [2.019, 2.021]}, "sum_of_those_bonds'_orders": 0.5, "ligand's_intrinsic_charge_e": -0.71}], "angles_degrees": {"H–Zn–N": [136], "N–Zn–N": [87]}, "distance_between_the_centres_Å": 2.926, "bond_order_between_the_centres": 0.0, "centre's_charge_e": {"intrinsic": 1.22, "Bader": 0.93}, "dipole_moment_D": 0.12, "highest_filled_level_eV": -6.85, "orbital_gap_eV": 6.29, "zero_point_energy_kJ_per_mol": 170.9, "entropy_at_298_K_J_per_mol_K": 350, "strongest_harmonic_infrared_bands_[cm⁻¹,km/mol]": [[409, 96], [476, 196], [565, 160], [777, 224], [1889, 436]], "atoms_Å": "Zn 0.000 0.000 0.000; H 0.791 -0.200 1.301; N -1.412 1.280 -0.671; H -1.151 2.260 -0.659; H -2.289 1.254 -0.162; Zn -1.464 0.423 -2.497; H -2.208 0.662 -3.819; N -0.088 -0.888 -1.812; H 0.785 -0.911 -2.326; H -0.390 -1.856 -1.797"}}, {"species": "ZnH(NH2)", "name": "amidohydridozinc", "formula": "H3NZn", "spin": "singlet", "starts_relaxed": {"by the learned potential": 24, "by DFT, until clearly higher": 3}, "in_PBE0-D3(BJ)": {"bonds_to_the_centre": [{"ligand": "H", "count": 1, "distances_Å": {"Zn–H": 1.504}, "bond_order": 0.63, "relaxed_force_constant_N_per_m": 237, "ligand's_intrinsic_charge_e": -0.47}, {"ligand": "NH2", "count": 1, "distances_Å": {"Zn–N": 1.805}, "bond_order": 0.48, "relaxed_force_constant_N_per_m": 298, "ligand's_intrinsic_charge_e": -0.7}], "angles_degrees": {"H–Zn–N": [176]}, "centre's_charge_e": {"intrinsic": 1.17, "Bader": 0.88}, "dipole_moment_D": 0.82, "highest_filled_level_eV": -6.85, "orbital_gap_eV": 6.47, "zero_point_energy_kJ_per_mol": 81.0, "entropy_at_298_K_J_per_mol_K": 260, "strongest_harmonic_infrared_bands_[cm⁻¹,km/mol]": [[325, 147], [466, 45], [504, 46], [731, 54], [2018, 108]], "atoms_Å": "Zn 0.000 0.000 0.000; H -0.321 0.316 -1.435; N 0.294 -0.316 1.753; H 0.136 -1.237 2.132; H 1.101 0.083 2.208"}}], "notes_on_the_results": {"remarks": ["The dimer is bridged by 2 NH2."]}, "run_times": ["search over shapes, conformers and spins, with the learned potential OrbMol-v2, 2 runs (5 to 10 atoms): 34 to 96 s each on 4 vCPUs (AMD EPYC).", "PBE0-D3(BJ) relaxations and vibrations, in the DFT code, 2 runs (5 to 10 atoms): 99 to 186 s each on 4 vCPUs (AMD EPYC).", "single points in four functionals, with PBE0's charges and bond orders, in the DFT code, 2 runs (5 to 10 atoms): 47 to 111 s each on 4 vCPUs (AMD EPYC).", "CCSD(T) in a triple-zeta basis, and MP2 in a quadruple-zeta one, in the DFT code (10 atoms): 90 s on 16 vCPUs (AMD EPYC).", "CCSD(T) in a triple-zeta basis, and MP2 in a quadruple-zeta one, in the DFT code (5 atoms): 15 s on 4 vCPUs (AMD EPYC)."]}